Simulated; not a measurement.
{"series": "Loss of SH from Bi(SH)Z2 as a radical, in the gas", "what_changes": "the ligand Z, which stays", "about": "These values are gathered from the members' own records, and the series may have further members that aren't given here. A pair of members is compared in the methods that have both. The methods disagree on it if two put it in opposite orders, each by more than any stated margin, and it's otherwise too close to tell if one is within that margin. Signs are counted likewise. A percentage is null where the mean size is within the margin. Agreement between methods doesn't show that they're right.", "quantities": [{"quantity": "the reaction's enthalpy at 298 K, in kJ/mol", "methods_and_checks": ["Single points, in Gaussian bases, on PBE0-D3(BJ) structures, with shared vibrational and spin–orbit terms. CCSD(T) is in a triple-zeta basis, with MP2's correction to quadruple zeta. A member may never have been made. The check that follows covers only the members that are marked as within it. On 36 measured main-group bond enthalpies (nearly all to H, halogens or alkyls, and none of them to Ga or In), ωB97M-V is off by a mean of 10 kJ/mol (3.1%), and passes the marks that were set beforehand."], "members": [{"member": "BiH2(SH) (Z = H)", "ωB97M-V": 223.1, "PBE0-D3(BJ)": 228.6, "r²SCAN-D4": 222.2, "ωB97M(2)": 225.6, "CCSD(T)": 220.7}, {"member": "BiMe2(SH) (Z = Me)", "ωB97M-V": 245.2, "PBE0-D3(BJ)": 249.5, "r²SCAN-D4": 244.3, "ωB97M(2)": 248.8, "CCSD(T)": 243.4}, {"member": "BiCl2(SH) (Z = Cl)", "ωB97M-V": 220.5, "PBE0-D3(BJ)": 227.5, "r²SCAN-D4": 224.6, "ωB97M(2)": 225.3, "CCSD(T)": 220.8}, {"member": "Bi(SH)3 (Z = SH, sulfanyl)", "ωB97M-V": 220.5, "PBE0-D3(BJ)": 226.6, "r²SCAN-D4": 222.1, "ωB97M(2)": 225.8, "CCSD(T)": 221.0}], "agreement": {"margin": 4.0, "all methods": {"on_each_member's_sign": {"agree": 4, "disagree": 0}, "on_each_pair's_order": {"agree": 3, "disagree": 0, "too_close_to_tell": 3}}, "PBE0-D3(BJ) against ωB97M-V": {"on_each_member's_sign": {"agree": 4, "disagree": 0}, "on_each_pair's_order": {"agree": 3, "disagree": 0, "too_close_to_tell": 3}, "mean_difference": 5.73, "mean_absolute_difference_as_percent_of_the_mean_size": 2.5, "mean_absolute_difference_in_changes_between_members_as_percent_of_their_mean_size": 11.3}, "r²SCAN-D4 against ωB97M-V": {"on_each_member's_sign": {"agree": 4, "disagree": 0}, "on_each_pair's_order": {"agree": 3, "disagree": 0, "too_close_to_tell": 3}, "mean_difference": 0.975, "mean_absolute_difference_as_percent_of_the_mean_size": 0.8, "mean_absolute_difference_in_changes_between_members_as_percent_of_their_mean_size": 22.8}, "ωB97M(2) against ωB97M-V": {"on_each_member's_sign": {"agree": 4, "disagree": 0}, "on_each_pair's_order": {"agree": 3, "disagree": 0, "too_close_to_tell": 3}, "mean_difference": 4.05, "mean_absolute_difference_as_percent_of_the_mean_size": 1.8, "mean_absolute_difference_in_changes_between_members_as_percent_of_their_mean_size": 12.5}, "CCSD(T) against ωB97M-V": {"on_each_member's_sign": {"agree": 4, "disagree": 0}, "on_each_pair's_order": {"agree": 3, "disagree": 0, "too_close_to_tell": 3}, "mean_difference": -0.85, "mean_absolute_difference_as_percent_of_the_mean_size": 0.5, "mean_absolute_difference_in_changes_between_members_as_percent_of_their_mean_size": 14.1}}}, {"quantity": "the length of the bond that breaks, in Å", "methods_and_checks": ["Relaxed in PBE0-D3(BJ), in the DFT code. On 33 measured gas-phase bond lengths, PBE0-D3(BJ) is off by a mean of 0.009 Å (0.5%), and passes the marks that were set beforehand."], "members": [{"member": "BiH2(SH) (Z = H)", "PBE0-D3(BJ)": 2.521}, {"member": "BiMe2(SH) (Z = Me)", "PBE0-D3(BJ)": 2.528}, {"member": "BiCl2(SH) (Z = Cl)", "PBE0-D3(BJ)": 2.497}, {"member": "Bi(SH)3 (Z = SH, sulfanyl)", "PBE0-D3(BJ)": 2.518}]}]}